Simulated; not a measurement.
{"formula": "Y3RuO7", "space_group": "C222_1", "property": "magnetic ground state among collinear orders", "method": {"name": "r²SCAN", "program": "dft", "known_error": "On insulators without a U in our tests, it told rightly whether a magnet has a net moment or is an antiferromagnet in 124 of 135, missed measured ordered moments by 0.4 μB on average, and gave an order to 9 of 22 that really have none."}, "notes": ["The moments are spins alone, and a site's is that within a sphere whose radius is about 0.4 of its atom's shortest bond. That holds only a third to three quarters of a 4d or 5d ion's spin.", "A label such as O4 counts that element's sites, in the structure's order."], "caution": "Some of these results are doubtful; see the notes after them.", "structure": {"cell": {"a": 7.414, "b": 10.412, "c": 7.361}, "sites": [["Y", "4a", 0.0211, 0, 0], ["Y", "8c", 0.2329, 0.2682, 0.7542], ["Ru", "4a", 0.5002, 0, 0], ["O", "4b", 0, 0.1301, 0.25], ["O", "4b", 0, 0.5664, 0.25], ["O", "4b", 0, 0.8622, 0.25], ["O", "8c", 0.187, 0.3752, 0.0341], ["O", "8c", 0.2, 0.3773, 0.4739]], "relaxed_in": "r²SCAN", "starting_structure": "a calculated one from the Alexandria database"}, "values": {"magnetic_order": "antiferromagnetic", "kind_of_order_is_decided_in_this_method": true, "net_moment_μB_per_formula_unit": 0.0, "site_moments_μB": {"Ru": [1.56, -1.56], "O4": [0.16, -0.16], "O5": [0.1, -0.1]}, "list_of_orders": [{"order": "the ground state's order (spins opposed in all of the Ru–Ru pairs at 3.68 Å, none at 6.39 Å, 4/5 at 7.37 Å and none at 7.41 Å)", "energy_meV_per_magnetic_atom": -13.6}, {"order": "spins opposed in all of the Ru–Ru pairs at 3.68 Å, half at 6.39 Å, 2/5 at 7.37 Å and all at 7.41 Å", "energy_meV_per_magnetic_atom": -12.2}, {"order": "spins opposed in half of the Ru–Ru pairs at 3.68 Å, half at 6.39 Å, 3/5 at 7.37 Å and all at 7.41 Å", "energy_meV_per_magnetic_atom": -10.3}, {"order": "spins opposed in half of the Ru–Ru pairs at 3.68 Å, half at 6.39 Å, 2/5 at 7.37 Å and all at 7.41 Å", "energy_meV_per_magnetic_atom": -10.1}, {"order": "parallel spins", "energy_meV_per_magnetic_atom": 0}]}, "ground_state": {"method": "r²SCAN", "program": "dft", "energy_above_hull_meV_per_atom": 0}, "notes_on_the_results": {"notes": ["By their coarse meshes of k-points, the list's energies can be several meV off.", "Spins are opposed in all of the Ru–Ru pairs at 3.68 Å. The spins form alternating (001) layers, 3.7 Å apart.", "This is the lowest state found from 12 collinear starts. The list's distances and energies, per Ru, are from rougher runs with fewer k-points, on the structure relaxed from parallel spins. With the two compared states relaxed and with the full k-points, this state lies 15.0 meV per Ru below parallel spins. The list leaves out further states, from −8.6 up.", "Without a U, the gap in r²SCAN of a compound with moments on an open d shell can be several times too narrow.", "The ground state leaves out spin–orbit coupling, which is strong on Ru, and can change or remove the moments, and with them the order and any gap."]}}